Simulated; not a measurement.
{"formula": "As8Se3", "space_group": "R-3m", "property": "band gap", "method": {"name": "HSE06, without phonons or spin–orbit coupling", "program": "dft", "known_error": "In our tests HSE06 closed several narrow gaps, of up to 0.3 eV, and an optical one of 0.75 eV. A zero can also be false where the real crystal has a lower symmetry."}, "notes": ["The calculation keeps the crystal's symmetry, so it could miss a gap that needs orbitals or charges to order, or atoms to pair."], "values": {"band_gap_eV": 0.0}, "structure": {"cell": {"a": 3.747, "c": 61.524}, "sites": [["As", "6c", 0, 0, 0.0973], ["As", "6c", 0, 0, 0.1771], ["As", "6c", 0, 0, 0.3618], ["As", "6c", 0, 0, 0.4517], ["Se", "3a", 0, 0, 0], ["Se", "6c", 0, 0, 0.2811]], "relaxed_in": "r²SCAN+rVV10", "starting_structure": "a guess, made by putting other elements into a known structure and scaling its cell"}, "ground_state": {"method": "r²SCAN+rVV10", "program": "dft", "energy_above_hull_meV_per_atom": 22, "band_gap_eV": 0.0, "magnetic_order": "none"}, "notes_on_the_results": {"notes": ["The valence and conduction bands overlap, by at least 0.22 eV."]}, "run_times": {"this_property": ["HSE06 single point with band energies (11 atoms, 64 k-points, bands at 8 k-points): 3.0 min on 16 vCPUs (AMD EPYC)."]}}